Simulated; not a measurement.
{"material": "Hf0.5Zr0.5O2 with Bi on 12.5% of the cation sites and compensating vacancies on 3.12% of the O sites, stress-free", "series": ["Hf0.5Zr0.5O2 with 4 X on cation sites and 2 anion vacancies, in a cell of 32 formula units, stress-free: the element X changes", "Hf0.5Zr0.5O2 with 2n Bi on cation sites and n anion vacancies, in a cell of 32 formula units, stress-free: the number n changes", "Fluorite oxides with 4 Bi on cation sites and 2 anion vacancies, in a cell of 32 formula units, stress-free: the host changes"], "method": "Plane-wave PAW DFT in our DFT code, with static nuclei, in a neutral periodic cell of 32 formula units, Hf14Zr14Bi4O62. Structures were searched with the learned potential PET-MAD, which also proposed the steps, and relaxed on r²SCAN+rVV10's forces at the k-point (¼, ¼, ¼). Values in r²SCAN, PBEsol and LDA are each relaxed again in that functional, on its own lattice, and HSE06's are single points on the r²SCAN+rVV10 structures. Energies, gaps and charges are taken on four k-points that include Γ, after a search for lower electronic states, which also tries spin in the main method, and in the others if the gap is narrow. A gap is between the last filled and the first empty level there, a defect's included. The smooth cutoff is centred at 570 eV, or 510 eV in HSE06. The cell's edges are free and its angles held. The polar phase's long axis is a, its polar and spacer layers alternate along b, and its polar axis is c. Space groups are those of the pure oxides. The starting state was tested for a plateau by relaxing its atoms further, towards 0.001 eV/Å, and then its cell if they moved, and any fall of over 0.5 meV per formula unit was kept. The reversed states and any minimum on a route weren't tested so. The cations are in one fixed quasi-random arrangement. Coordinations are Hoppe's effective ones, with their weighted bond lengths. The dopants' and vacancies' sites aren't searched again in the reversed state, so it can differ in energy. Uniform reversal is a climbing elastic band on which the rows of anions along c are held in step, as is the ions' net shift along a and b. The atoms are otherwise free. A barrier is its top over the starting state. That top wasn't tested for a second unstable direction, so a lower way may lie beside it. The polarisation is half the charge that a reversal moves along c, by Berry phases. Those phases, and the images' and the reversed state's energies, are at (¼, ¼, ¼). The steepest slope is the field along c at which the band's own path would run downhill throughout. Nothing is relaxed in a field, so it only estimates the intrinsic coercive field. Real films switch by nuclei and moving walls, at lower fields. The free path holds no atoms, and its barrier depends on the cell's size. It was searched with PET-MAD, on which its way between the saddles rests. The other methods have only the saddle that is highest in the main one.", "known_errors": ["The checks against measurements give mean differences, for r²SCAN+rVV10 unless another method is named. Our marks were set beforehand. A value's is in brackets, and changes between compositions or stresses have to be within 50% of their size, with 80% going the right way.", "The polarisation by the tetragonal route, against spontaneous ones inferred from Y-doped HfO2 films: 12% off on 3 values (mark 20%). This met our marks.", "That polarisation, against √3 times the remanent one of (111) HfO2 films with Ce, Y or Zr: 2.1 times as large on 5 values (mark 20%); the changes are 46% off; 2 of 2 go the right way. This missed our marks. A remanent value counts only the part of a film that is polar and switches.", "The steepest slope of a uniform reversal's energy against its polarisation, on the route where it's least, against the coercive fields along c of (111) HfO2 films with Ce, Y or Zr: 7.7 times as large on 5 values (mark 50%). This missed our marks. Films switch by nuclei and moving walls.", "Barriers have no measured values. Other dopants weren't checked, nor the effects of vacancies or strain.", "VASP's r²SCAN+rVV10 differs by 4% on 22 barriers (of 74 meV per formula unit on average).", "In undoped crystals, on 24 barriers (of 106 meV per formula unit on average), the differences from the RPA are 5% for r²SCAN+rVV10, 7% for r²SCAN, 5% for PBEsol, 9% for LDA and 12% for HSE06.", "The free path is searched twice, the second time harder, and the lower sound one is kept. ", "Our DFT code warns that the Berry phases' mesh is coarse, but 2×2×4 k-points changed 15 polarisations by 0.3% at most.", "Another quasi-random arrangement of the dopants changed 48 uniform barriers by 11% on average, and 37 meV per formula unit at most."], "starting_state": {"r²SCAN+rVV10": {"a_b_c_A": [5.326, 5.094, 5.118], "volume_per_cation_site_A3": 34.71, "by_element": {"Bi": {"coordination": 5.6, "bond_A": 2.287, "bader_charge_e": 1.97}, "Hf": {"coordination": 6.5, "bond_A": 2.126, "bader_charge_e": 2.73}, "Zr": {"coordination": 6.3, "bond_A": 2.133, "bader_charge_e": 2.68}, "O": {"coordination": 3.2, "bond_A": 2.139, "bader_charge_e": -1.35}}, "mean_anion_shifts_from_fluorite_A": {"tetragonal_along_a": 0.379, "polar_along_c": 0.25, "antipolar_along_c": 0.27}}, "gap_eV": {"r²SCAN+rVV10": 2.9, "HSE06": 3.65}}, "uniform_reversal": {"by the tetragonal structure": {"motion": "The threefold oxygens go back through their fluorite sites, and the same layers end polar.", "barrier_meV_per_formula_unit": {"r²SCAN+rVV10": 54.0, "r²SCAN": 55.4, "PBEsol": 48.9, "LDA": 44.1, "HSE06": 53.6}, "polarisation_uC_per_cm2": {"r²SCAN+rVV10": 40.3, "r²SCAN": 38.4, "PBEsol": 41.0, "LDA": 43.0}, "steepest_slope_as_a_field_there_and_back_MV_per_cm": {"r²SCAN+rVV10": [10.5, 8.5], "r²SCAN": [10.2, 8.7], "PBEsol": [9.8, 8.4], "LDA": [9.2, 6.8]}, "reversed_state's_energy_meV_per_formula_unit": {"r²SCAN+rVV10": 32.8, "r²SCAN": 32.0, "PBEsol": 27.9, "LDA": 28.3}, "r²SCAN+rVV10": {"band": "It began as a straight one by the undistorted tetragonal structure, since a band by way of the relaxed tetragonal minimum was higher.", "anions'_mean_travel_against_the_cations_A": 0.474, "effective_charge_of_an_anion_over_that_travel_e": -1.9, "images": {"charge_switched_uC_per_cm2": [0.0, 5.2, 10.7, 16.9, 24.5, 33.5, 41.6, 49.8, 56.6, 61.8, 70.4, 76.2, 80.7], "energy_meV_per_formula_unit": [0.0, 5.3, 17.3, 28.8, 33.3, 31.6, 33.9, 43.6, 51.8, 53.9, 47.3, 37.0, 32.8], "largest_force_left_eV_per_A": 0.04}}, "top": {"r²SCAN+rVV10": {"a_b_c_A": [5.277, 5.126, 5.119], "volume_per_cation_site_A3": 34.62, "by_element": {"Bi": {"coordination": 5.8, "bond_A": 2.293, "bader_charge_e": 1.99}, "Hf": {"coordination": 6.3, "bond_A": 2.125, "bader_charge_e": 2.73}, "Zr": {"coordination": 6.2, "bond_A": 2.136, "bader_charge_e": 2.69}, "O": {"coordination": 3.2, "bond_A": 2.141, "bader_charge_e": -1.35}}, "mean_anion_shifts_from_fluorite_A": {"tetragonal_along_a": 0.307, "polar_along_c": -0.105, "antipolar_along_c": -0.092}}, "gap_eV": {"r²SCAN+rVV10": 2.51, "HSE06": 3.26}}}, "with the layers changing roles": {"motion": "The spacer layers turn polar as the polar ones turn into spacers. Halfway is the Pbcn structure, or the tetragonal one where the antipolar shift vanishes.", "barrier_meV_per_formula_unit": {"r²SCAN+rVV10": 33.2, "r²SCAN": 32.7, "PBEsol": 29.5, "LDA": 27.8, "HSE06": 31.1}, "polarisation_uC_per_cm2": {"r²SCAN+rVV10": 39.7, "r²SCAN": 37.1, "PBEsol": 40.4, "LDA": 43.2}, "steepest_slope_as_a_field_there_and_back_MV_per_cm": {"r²SCAN+rVV10": [11.1, 2.5], "r²SCAN": [10.9, 2.4], "PBEsol": [9.9, 2.6], "LDA": [9.6, 4.6]}, "reversed_state's_energy_meV_per_formula_unit": {"r²SCAN+rVV10": 24.2, "r²SCAN": 23.8, "PBEsol": 20.6, "LDA": 19.8}, "antipolar_shift_near_halfway_A": {"r²SCAN+rVV10": 0.06, "r²SCAN": 0.06, "PBEsol": 0.06, "LDA": 0.05}, "r²SCAN+rVV10": {"anions'_mean_travel_against_the_cations_A": 0.462, "effective_charge_of_an_anion_over_that_travel_e": -1.92, "images": {"charge_switched_uC_per_cm2": [0.0, 3.1, 6.2, 8.7, 11.7, 14.9, 18.9, 23.3, 28.7, 33.7, 39.6, 45.7, 50.9, 55.6, 57.9, 63.1, 67.0, 70.6, 73.6, 76.5, 79.4], "energy_meV_per_formula_unit": [0.0, 2.1, 7.2, 13.3, 20.1, 26.4, 31.2, 33.0, 31.9, 29.6, 28.5, 28.1, 29.8, 30.8, 30.8, 30.1, 29.3, 28.2, 26.7, 25.1, 24.2], "largest_force_left_eV_per_A": 0.08}}, "top": {"r²SCAN+rVV10": {"a_b_c_A": [5.283, 5.128, 5.122], "volume_per_cation_site_A3": 34.69, "by_element": {"Bi": {"coordination": 5.8, "bond_A": 2.298, "bader_charge_e": 1.98}, "Hf": {"coordination": 6.2, "bond_A": 2.12, "bader_charge_e": 2.73}, "Zr": {"coordination": 6.2, "bond_A": 2.13, "bader_charge_e": 2.69}, "O": {"coordination": 3.1, "bond_A": 2.137, "bader_charge_e": -1.35}}, "mean_anion_shifts_from_fluorite_A": {"tetragonal_along_a": 0.318, "polar_along_c": 0.107, "antipolar_along_c": 0.115}}, "gap_eV": {"r²SCAN+rVV10": 3.0, "HSE06": 3.77}}}, "across the cation planes": {"motion": "The threefold oxygens go on through a plane of cations, by the Pbcm structure. That moves charge the opposite way to the other two routes.", "barrier_meV_per_formula_unit": {"r²SCAN+rVV10": 160.3, "r²SCAN": 175.5, "PBEsol": 158.4, "LDA": 151.3, "HSE06": 195.0}, "polarisation_uC_per_cm2": {"r²SCAN+rVV10": 70.6, "r²SCAN": 72.1, "PBEsol": 70.4, "LDA": 70.1}, "steepest_slope_as_a_field_there_and_back_MV_per_cm": {"r²SCAN+rVV10": [16.1, 14.3], "r²SCAN": [17.2, 15.3], "PBEsol": [16.6, 14.6], "LDA": [16.8, 14.8]}, "reversed_state's_energy_meV_per_formula_unit": {"r²SCAN+rVV10": 32.3, "r²SCAN": 35.5, "PBEsol": 28.3, "LDA": 25.6}, "r²SCAN+rVV10": {"anions'_mean_travel_against_the_cations_A": 0.76, "effective_charge_of_an_anion_over_that_travel_e": -2.08, "images": {"charge_switched_uC_per_cm2": [0.0, 7.6, 18.2, 32.4, 51.1, 73.9, 90.8, 107.4, 121.7, 133.7, 141.2], "energy_meV_per_formula_unit": [0.0, 8.1, 38.5, 87.0, 137.1, 160.2, 147.0, 112.8, 71.6, 40.7, 32.3], "largest_force_left_eV_per_A": 0.05}}, "top": {"r²SCAN+rVV10": {"a_b_c_A": [5.332, 5.047, 5.01], "volume_per_cation_site_A3": 33.7, "by_element": {"Bi": {"coordination": 5.7, "bond_A": 2.297, "bader_charge_e": 1.97}, "Hf": {"coordination": 6.2, "bond_A": 2.118, "bader_charge_e": 2.71}, "Zr": {"coordination": 6.1, "bond_A": 2.13, "bader_charge_e": 2.67}, "O": {"coordination": 3.1, "bond_A": 2.126, "bader_charge_e": -1.34}}, "mean_anion_shifts_from_fluorite_A": {"tetragonal_along_a": 0.382, "polar_along_c": 0.634, "antipolar_along_c": 0.634}}, "gap_eV": {"r²SCAN+rVV10": 2.82, "HSE06": 3.58}}}}, "easiest_uniform_route": {"r²SCAN+rVV10": "with the layers changing roles", "r²SCAN": "with the layers changing roles", "PBEsol": "with the layers changing roles", "LDA": "with the layers changing roles", "HSE06": "with the layers changing roles"}, "lowest_free_path_found": {"search": "PET-MAD relaxed 14 paths, towards 3 reversed states. The one that was kept, by its r²SCAN+rVV10 top, began as the route with the layers changing roles, taken as a moving front. It has 2 high summits in PET-MAD, of which r²SCAN+rVV10 refined 1.", "barrier_meV_per_formula_unit": {"r²SCAN+rVV10": 26.1, "r²SCAN": 25.7, "PBEsol": 22.0, "LDA": 20.7, "HSE06": 24.3}, "r²SCAN+rVV10": {"barrier_eV_per_cell": 0.84, "barrier_over_the_lowest_uniform_one": 0.79, "rows_of_oxygen_at_the_top": {"under a fifth of the way": 0, "on their way": 6, "over four fifths of the way": 10}}, "top": {"r²SCAN+rVV10": {"a_b_c_A": [5.292, 5.118, 5.13], "volume_per_cation_site_A3": 34.74, "by_element": {"Bi": {"coordination": 5.9, "bond_A": 2.304, "bader_charge_e": 1.98}, "Hf": {"coordination": 6.3, "bond_A": 2.117, "bader_charge_e": 2.72}, "Zr": {"coordination": 6.4, "bond_A": 2.141, "bader_charge_e": 2.69}, "O": {"coordination": 3.2, "bond_A": 2.141, "bader_charge_e": -1.35}}, "mean_anion_shifts_from_fluorite_A": {"tetragonal_along_a": 0.323, "polar_along_c": -0.153, "antipolar_along_c": 0.183}}, "gap_eV": {"r²SCAN+rVV10": 2.97, "HSE06": 3.74}}}, "changes": {"from": "Hf0.5Zr0.5O2, stress-free", "the barrier to uniform reversal by the tetragonal structure, in meV per formula unit": {"r²SCAN+rVV10": -8.2, "r²SCAN": -5.7, "PBEsol": -10.3, "LDA": -12.8, "HSE06": -5.8, "methods_agree_on_the_sign": "yes"}, "the barrier to uniform reversal with the layers changing roles, in meV per formula unit": "Not compared, as the two cases' bands pass by different structures halfway.", "the barrier to uniform reversal across the cation planes, in meV per formula unit": {"r²SCAN+rVV10": 12.1, "r²SCAN": 13.7, "PBEsol": 6.0, "LDA": 3.0, "HSE06": 13.5, "methods_agree_on_the_sign": "yes"}, "the barrier on the lowest free path found, in meV per formula unit": {"methods_agree_on_the_sign": "yes", "note": "The two paths lead to different reversed states, by different routes, which the methods can rank differently."}, "the polarisation that reverses by the tetragonal structure, in μC/cm²": {"r²SCAN+rVV10": -13.5, "r²SCAN": -13.6, "PBEsol": -13.5, "LDA": -13.7, "methods_agree_on_the_sign": "yes"}, "the polarisation that reverses across the cation planes, in μC/cm²": {"r²SCAN+rVV10": 3.3, "r²SCAN": 3.6, "PBEsol": 3.4, "LDA": 3.4, "methods_agree_on_the_sign": "yes"}}, "r²SCAN+rVV10_structure_at_the_top_with_the_layers_changing_roles": {"cell_A": [[10.566, 0.0, 0.0], [0.0, 10.257, 0.0], [0.0, 0.0, 10.244]], "fractional_positions": {"Bi": "0.9997 0.9994 0.0143; 0.2472 0.5035 0.2610; 0.5126 0.4978 0.5121; 0.4866 0.7399 0.7483", "Hf": "0.0099 0.0090 0.5056; 0.9885 0.2555 0.7623; 0.0087 0.4996 0.5028; 0.9922 0.7433 0.2541; 0.2612 0.2465 0.5061; 0.2565 0.7665 0.4954; 0.5012 0.2413 0.2686; 0.4868 0.2492 0.7652; 0.5039 0.5179 0.0061; 0.5045 0.7512 0.2655; 0.7462 0.0004 0.7601; 0.7477 0.2439 0.0060; 0.7622 0.2421 0.5131; 0.7538 0.7493 0.0056", "Zr": "0.9823 0.2504 0.2588; 0.0000 0.5105 0.0040; 0.0024 0.7591 0.7629; 0.2406 0.0198 0.2552; 0.2410 0.0016 0.7483; 0.2484 0.2313 0.9899; 0.2366 0.4916 0.7734; 0.2626 0.7594 0.0191; 0.5050 0.0031 0.0119; 0.5128 0.0015 0.5165; 0.7410 0.0049 0.2578; 0.7404 0.5110 0.2610; 0.7468 0.4926 0.7731; 0.7742 0.7493 0.5112", "O": "0.1405 0.1477 0.1388; 0.1017 0.1445 0.3848; 0.1509 0.1300 0.6273; 0.1124 0.1363 0.8720; 0.0605 0.3938 0.1573; 0.1569 0.3916 0.4179; 0.0813 0.3972 0.6615; 0.1425 0.3796 0.9120; 0.1369 0.6375 0.1223; 0.1079 0.6405 0.3872; 0.2224 0.6299 0.6343; 0.0970 0.6193 0.8687; 0.1064 0.8787 0.1655; 0.1687 0.9129 0.4075; 0.0974 0.8828 0.6419; 0.1605 0.8718 0.8862; 0.3853 0.1575 0.1307; 0.3594 0.1169 0.3837; 0.4029 0.1261 0.6326; 0.3537 0.1053 0.8821; 0.3998 0.3551 0.3953; 0.3352 0.3602 0.6584; 0.3945 0.3605 0.9127; 0.4040 0.6493 0.1270; 0.3563 0.6398 0.3772; 0.3478 0.6066 0.8958; 0.3489 0.8989 0.1412; 0.4210 0.8644 0.4062; 0.3461 0.8790 0.6381; 0.4161 0.8566 0.9052; 0.6344 0.1355 0.1374; 0.6100 0.1279 0.3886; 0.6542 0.1270 0.6358; 0.5976 0.1419 0.8895; 0.5323 0.4021 0.1635; 0.6546 0.3792 0.4027; 0.5943 0.3771 0.6717; 0.6485 0.3952 0.9210; 0.6456 0.6297 0.1320; 0.6161 0.6378 0.3802; 0.6830 0.6207 0.6346; 0.6108 0.6422 0.8900; 0.5928 0.8896 0.1546; 0.6705 0.8849 0.4031; 0.6013 0.8874 0.6561; 0.6621 0.9042 0.9145; 0.8758 0.1270 0.1426; 0.8548 0.1096 0.3934; 0.9049 0.1267 0.6352; 0.8472 0.1276 0.8787; 0.8054 0.3595 0.1591; 0.9056 0.3596 0.4083; 0.8395 0.3661 0.6524; 0.8943 0.3665 0.9025; 0.8893 0.6184 0.1353; 0.8615 0.6118 0.3842; 0.9357 0.6355 0.6252; 0.8524 0.6167 0.8881; 0.8413 0.8601 0.1592; 0.9269 0.8555 0.4079; 0.8485 0.8741 0.6518; 0.8945 0.8544 0.8966"}}, "run_times": ["tighter r²SCAN+rVV10 relaxations of the phases in our DFT code, 14 runs (94 atoms): 62 to 695 s each on 8 vCPUs (AMD EPYC, Intel Xeon).", "one route's r²SCAN+rVV10 relaxations and elastic bands in our DFT code, with starts and steps from PET-MAD, 4 runs (94 atoms): 1,027 to 3,009 s each on 8 vCPUs (AMD EPYC).", "a search for paths with PET-MAD, and its r²SCAN+rVV10 saddles in our DFT code, 2 runs (94 atoms): 1,726 to 2,166 s each on 16 vCPUs (AMD EPYC).", "r²SCAN+rVV10 single points in our DFT code, with a search for lower electronic states and Bader charges (94 atoms): 1,226 s on 16 vCPUs (AMD EPYC).", "the phases, bands and saddle relaxed again in r²SCAN, in our DFT code, with steps from PET-MAD (94 atoms): 3,446 s on 8 vCPUs (AMD EPYC).", "tighter r²SCAN relaxations of the phases in our DFT code (94 atoms): 720 s on 8 vCPUs (Intel Xeon).", "r²SCAN single points in our DFT code, with a search for lower electronic states (94 atoms): 469 s on 16 vCPUs (AMD EPYC).", "the phases, bands and saddle relaxed again in PBEsol, in our DFT code, with steps from PET-MAD (94 atoms): 3,029 s on 8 vCPUs (AMD EPYC).", "tighter PBEsol relaxations of the phases in our DFT code (94 atoms): 2,424 s on 8 vCPUs (Intel Xeon).", "PBEsol single points in our DFT code, with a search for lower electronic states (94 atoms): 206 s on 16 vCPUs (AMD EPYC).", "the phases, bands and saddle relaxed again in LDA, in our DFT code, with steps from PET-MAD (94 atoms): 2,425 s on 8 vCPUs (AMD EPYC).", "tighter LDA relaxations of the phases in our DFT code (94 atoms): 1,989 s on 8 vCPUs (Intel Xeon).", "LDA single points in our DFT code, with a search for lower electronic states (94 atoms): 231 s on 16 vCPUs (Intel Xeon).", "HSE06 single points in our DFT code, with a search for lower electronic states (94 atoms): 72 s on one H200.", "r²SCAN+rVV10 single points in our DFT code, with a search for lower electronic states and Berry phases (94 atoms): 1,618 s on 16 vCPUs (AMD EPYC).", "r²SCAN single points in our DFT code, with a search for lower electronic states and Berry phases (94 atoms): 1,229 s on 16 vCPUs (AMD EPYC).", "PBEsol single points in our DFT code, with a search for lower electronic states and Berry phases (94 atoms): 548 s on 16 vCPUs (AMD EPYC).", "LDA single points in our DFT code, with a search for lower electronic states and Berry phases (94 atoms): 358 s on 16 vCPUs (AMD EPYC).", "r²SCAN+rVV10 single points in our DFT code, with a search for lower electronic states, 2 runs (94 atoms): 172 to 190 s each on 16 vCPUs (AMD EPYC).", "HSE06 single points in our DFT code, with a search for lower electronic states (94 atoms): 14 s on one H100."]}